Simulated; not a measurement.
{"formula": "Sc3MnCo8", "space_group": "R3m", "property": "magnetic ground state among collinear orders", "method": {"name": "r²SCAN", "program": "dft", "known_error": "On metals of V to Ni other than oxides and halides in our tests, it told rightly whether a magnet has a net moment or is an antiferromagnet in 82 of 96, made strong magnets' net moments 14% too large on average, and gave moments to 13 of 22 that have no magnetic order. Its competing phases and elements may have used any of our builds. Put on one zero, their energies agreed within 0.13 meV per atom in nine of ten, but about one magnetic run in fifty ended in another state."}, "notes": ["The moments are spins alone, and a site's is that within a sphere whose radius is about 0.4 of its atom's shortest bond.", "A label such as Sc1 counts that element's sites, in the structure's order.", "Moments that are too large can reverse the polarisation's sign, as they do in iron.", "r²SCAN puts the magnetic metals Cr, Fe and Co too low in energy beside many of their compounds, so one that has been made can seem unstable, most of all where that element is among its competing phases.", "In our tests r²SCAN made most magnetic metals' net moments too large, a few by over half. A weak moment can be several times too large, and even a large one may not be real."], "caution": "Some of these results are doubtful; see the notes after them.", "structure": {"cell": {"a": 4.836, "c": 23.727}, "sites": [["Sc", "3a", 0, 0, 0], ["Sc", "3a", 0, 0, 0.1282], ["Sc", "3a", 0, 0, 0.5071], ["Mn", "3a", 0, 0, 0.6284], ["Co", "3a", 0, 0, 0.3146], ["Co", "3a", 0, 0, 0.8158], ["Co", "9b", 0.1657, 0.8343, 0.9001], ["Co", "9b", 0.1679, 0.8321, 0.3977]], "relaxed_in": "r²SCAN", "starting_structure": "a calculated one from the Alexandria database"}, "values": {"magnetic_order": "ferromagnetic", "kind_of_order_is_decided_in_this_method": true, "net_moment_μB_per_formula_unit": 14.29, "magnetisation_T": 1.04, "site_moments_μB": {"Sc1": -0.38, "Sc2": -0.45, "Sc3": -0.38, "Mn": 3.85, "Co1": 1.81, "Co2": 1.61, "Co3": 1.69, "Co4": 1.71}, "spin_polarisation_at_fermi_level_percent": -68, "list_of_orders": [{"order": "parallel spins", "energy_meV_per_magnetic_atom": 0}, {"order": "spins opposed in none of the Co1–Co3 pairs at 2.38 Å, none of the Co1–Co4 pairs at 2.42 Å, none of the Co2–Co3 pairs at 2.43 Å, all of the Co2–Co4 pairs at 2.44 Å and none of the Co4–Mn pairs at 2.80 Å", "energy_meV_per_magnetic_atom": 39}, {"order": "spins opposed in none of the Co1–Co3 pairs at 2.38 Å, none of the Co1–Co4 pairs at 2.42 Å, all of the Co2–Co3 pairs at 2.43 Å, none of the Co2–Co4 pairs at 2.44 Å and none of the Co4–Mn pairs at 2.80 Å", "energy_meV_per_magnetic_atom": 48}, {"order": "spins opposed in all of the Co1–Co3 pairs at 2.38 Å, none of the Co1–Co4 pairs at 2.42 Å, none of the Co2–Co3 pairs at 2.43 Å, none of the Co2–Co4 pairs at 2.44 Å and all of the Co4–Mn pairs at 2.80 Å", "energy_meV_per_magnetic_atom": 87}, {"order": "Co opposed to Mn (spins opposed in none of the Co1–Co3 pairs at 2.38 Å, none of the Co1–Co4 pairs at 2.42 Å, none of the Co2–Co3 pairs at 2.43 Å, none of the Co2–Co4 pairs at 2.44 Å and all of the Co4–Mn pairs at 2.80 Å)", "energy_meV_per_magnetic_atom": 102}]}, "ground_state": {"method": "r²SCAN", "program": "dft", "energy_above_hull_meV_per_atom": 3}, "notes_on_the_results": {"notes": ["By their coarse meshes of k-points, the list's energies can be several meV off.", "The polarisation is averaged over about 0.1 eV, and is negative since it favours the minority spin.", "The opposed moments on Sc are too small to count in the order's name, and over 0.5 μB they would make it ferrimagnetic.", "This is the lowest state found from 34 collinear starts. The list's distances and energies, per Mn or Co atom, are from rougher runs with fewer k-points, on the structure relaxed from parallel spins. With the two compared states relaxed and with the full k-points, the best other state lies 34 meV per Mn or Co atom higher. The list leaves out further states, from +63 up."]}}